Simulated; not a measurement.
{"property": "core-level binding energies and their shifts (XPS)", "surface": "bare AlN(10-10)", "species": "Hf(NMe2)4 (tetrakis(dimethylamido)hafnium), adsorbed whole. Its Hf is bonded to 2 N of the surface; 3 of its N are each bonded to 1 Al of the surface.", "structure_from": "r²SCAN+rVV10 in our DFT code relaxed it, after a search with a learned potential. It's the lowest structure found in which the adsorbate stays whole, and its reactions, which may lead lower, weren't searched for. In that functional it lies at -5.75 eV from the clean slab and the free adsorbate.", "series": ["Core levels after adsorption of compounds of Hf on bare AlN(10-10), changing the ligands", "Core levels after adsorption of the compounds M(NMe2)4 on bare AlN(10-10), changing the central atom M", "Core levels after adsorption of Hf(NMe2)4 on the bare nonpolar faces of hexagonal semiconductors, changing the compound", "Core levels after adsorption of Hf(NMe2)4 on AlN(10-10), changing how the surface is ended"], "slab": "The slab was cut from the bulk crystal, with 4 bilayers and a bare, relaxed back. The lowest 2 are held. Its pattern was then repeated in a wider cell. Here its cell has 88 Al, 92 N, Hf, 8 C and 24 H in all, on 1.70 nm², which makes 0.59 of the added species per nm².", "definition": "A binding energy is the energy that takes one electron out of that atom's core shell, with the other electrons relaxed and the nuclei held, as in the main line of an X-ray photoelectron spectrum (XPS). It counts from the clean face's vacuum level, with the substrate's own lines held where they are on the clean face, as spectra are aligned in practice. A measured spectrum counts from the sample's Fermi level, and so lies several eV lower, so it's the distances between the lines here, the substrate's included, that compare with one. A shift is this line less the other, so that a positive one is a higher binding energy. Its initial-state part is the change in the depth of the shell's Kohn–Sham level without a hole, and its final-state part is the rest, which is negative where the hole is better screened. Satellites, multiplets and vibrations are left out.", "method": "Plane-wave PAW DFT in VASP 6.6.1, in r²SCAN, HSE06 and PBEsol, all on that one structure, with a cutoff of 450 eV, real-space projectors, Gaussian smearing of 0.05 eV, the Γ point, and the Coulomb kernel cut off across the vacuum. The PAW files are Al_GW, N_GW, Hf_sv_GW, C and H. Each energy is the difference of two self-consistent total energies, with and without the hole (ΔSCF). The hole is spherical and has no spin, and the rest of the core is frozen. The runs have no spin. The electron leaves the slab. Our own classical correction turns the thin slab, with a hole in every cell, into a thick solid with one hole. It treats the hole as a charge in a layered dielectric (after Komsa and Pasquarello, Phys. Rev. Lett. 110, 095505, 2013), whose permittivity is the slab's own answer to a field in r²SCAN. With a hole the bands' fillings are held, with few or no empty bands, so VASP's warnings of too few bands and of their order are expected. The energy is minimised until a step gains under 3 meV, or for at most 16 steps (twice, if those still gain over 30), in PBEsol from the ground state's orbitals, and then in each other functional from the last one's. That aims at the state which grows out of the ground state, though where the hole pulls an empty level down, electrons can drift into it. Charges are Bader's, from critic2, and count the hole's own. They're only a rough guide to a shift, since a hole makes its atom's basin swell, and the border between two atoms of one element moves easily. So a species' gain of Bader electrons overstates what the hole draws from the slab, most of all where its atom is bonded to the surface. A bond here is a distance within about 0.4 Å of the sum of two covalent radii.", "scale": "The calculation gives only differences, so each functional is made to match one measured line of each element, which no shift depends on: Hf 4f7/2 at 14.2 eV from the Fermi level in hafnium (as given by the X-Ray Data Booklet), with HSE06 made to match r²SCAN on HfCl4 gas instead; N 1s at 405.52 eV in NH3 gas (as given by Jana and Herbert, 2023); C 1s at 290.84 eV in CH4 gas (as given by Wang and Chong, 2025); Al 2p3/2 at 72.7 eV from the Fermi level in aluminium (as given by Preobrajenski et al., 2021), with HSE06 made to match r²SCAN on AlCl3 gas instead. ", "known_errors": "Our lab check was on OH, water and small molecules on oxides, half of them on TiO₂. r²SCAN missed 14 measured shifts between two lines of one element in one sample by 0.30 eV on average, or 11% of their mean size (HSE06 by 0.31 eV and PBEsol by 0.29 eV), and by 1.1 at most, and had the right sign in 14 of the 14 of 0.2 eV or more. It missed 4 distances between lines of unlike elements by 0.34 eV on average, or 0.16% (HSE06 by 0.26 eV and PBEsol by 0.53 eV), and by 0.5 at most. That met our own marks. It had no case like this one, with such a species on this sort of substrate, so these values' errors may be larger. A transition metal's own line in a compound is less sure: r²SCAN missed 6 measured shifts of Ti, Cr, Fe and Co between gases by 0.45 eV on average, or 18% (HSE06 by 0.30 eV). The scale of Hf and Al is set in a metallic crystal, and carries over to other materials less well. On such scales r²SCAN's binding energies of gases were off from measurements by -0.1 to +0.1 eV for Sn, -1.2 to -0.3 eV for Ti, -1.1 to -0.3 eV for Cr, +0.3 to +0.4 eV for Fe and +0.2 to +0.9 eV for Co (at most 0.3%), and no other element was tested. A distance between such a line and another element's has that error too, and shifts between like compounds should be surer. On the molecules by which we chose the PAW files, r²SCAN's shifts differed on average from those of all-electron PySCF, whose whole core relaxes, by 0.04 eV for Hf (2%; 3 molecules; 0.25 eV in the final-state part alone), 0.04 eV for N (1%; 8 molecules; 0.02 eV in the final-state part alone), 0.05 eV for C (1%; 10 molecules; 0.03 eV in the final-state part alone) and 0.15 eV for Al (6%; 6 molecules; 0.09 eV in the final-state part alone). In tests on a few insulators and semiconductors, a line moved by 0.03 eV on average and 0.16 at most with the holes twice as far apart, at the same coverage (21 holes, in PBEsol); by 0.03 eV on average and 0.10 at most with a thicker slab (9 holes, in PBEsol); by 0.01 eV on average and 0.08 at most with a finer k-mesh (15 holes, in PBEsol); by 0.03 eV on average and 0.13 at most with a cutoff of 600 eV and exact projectors (9 holes, in r²SCAN). Between our thin slabs of one compound, the distance of the substrate's own lines from each other varies by up to about 0.4 eV (0.7 in SrTiO₃). No shift of a surface species from a free molecule was checked against measurements, and such a one also has the error of the face's vacuum level. The lines are for this coverage, and include the field of the species in the other cells. In three PBEsol tests outside metals, a quarter of the coverage moved a line by 0.14 to 0.37 eV, or 14 to 27% of the species' change to the vacuum level. A line also depends on its structure: bonds 0.02 Å shorter moved one molecule's Hf 4f by 0.22 eV.", "doubts_on_the_structure": ["It counts as whole, but has 2 Hf–N bonds stretched by over 18%, and so has gone part of the way to a reaction."], "substrate": {"about": "Its own lines are of a hole on one atom near the clean slab's middle, which is only 4 Å under its outermost atoms, moved by their initial-state shifts to the mean of that element's atoms there.", "binding_energy_eV": {"Al 2p3/2": {"r²SCAN": 77.53, "HSE06": 77.4, "PBEsol": 77.48}, "N 1s": {"r²SCAN": 401.11, "HSE06": 401.12, "PBEsol": 401.35}}, "electronic_permittivity_in_the_slab's_middle_in_r²SCAN": 4.3, "change_of_the_vacuum_level_from_the_clean_face's_in_r²SCAN_eV": -0.86}, "lines": [{"line": "Hf 4f7/2", "atom": "Hf1", "which_is": "Hf in Hf(NMe2)4, bonded to 4 N, and to 2 N of the surface", "atoms_like_it_with_itself": 1, "bond_lengths_ang": {"N": [2.04, 2.32, 2.41, 2.5], "surface N": [2.24, 2.32]}, "height_over_the_clean_face's_outermost_heavy_atom_ang": 1.7, "binding_energy_eV": {"r²SCAN": 21.51, "HSE06": 21.5, "PBEsol": 21.17}, "shifts": [{"from": "free Hf(NMe2)4's Hf bonded to 4 N", "eV": {"r²SCAN": 1.31, "HSE06": 1.31, "PBEsol": 1.25}, "initial-state_part_in_r²SCAN_eV": 2.55, "final-state_part_in_r²SCAN_eV": -1.24}], "in_r²SCAN": {"bader_charge_without_and_with_the_hole_e": [2.42, 2.36], "species'_gain_of_bader_electrons_with_the_hole": 0.45, "correction_for_the_hole's_images_already_included_eV": 2.28}}, {"line": "N 1s", "atom": "N2", "which_is": "N in Hf(NMe2)4, bonded to 2 C and Hf, and to Al of the surface", "atoms_like_it_with_itself": 3, "bond_lengths_ang": {"C": [1.46, 1.47], "Hf": [2.5], "surface Al": [1.93]}, "height_over_the_clean_face's_outermost_heavy_atom_ang": 1.9, "binding_energy_eV": {"r²SCAN": 403.56, "HSE06": 403.59, "PBEsol": 403.71}, "shifts": [{"from": "the substrate's own line", "eV": {"r²SCAN": 2.45, "HSE06": 2.47, "PBEsol": 2.36}, "initial-state_part_in_r²SCAN_eV": 1.94, "final-state_part_in_r²SCAN_eV": 0.51}, {"from": "free Hf(NMe2)4's N bonded to 2 C and Hf", "eV": {"r²SCAN": 0.6, "HSE06": 0.59, "PBEsol": 0.58}, "initial-state_part_in_r²SCAN_eV": 1.6, "final-state_part_in_r²SCAN_eV": -1.0}], "in_r²SCAN": {"bader_charge_without_and_with_the_hole_e": [-1.42, -1.29], "species'_gain_of_bader_electrons_with_the_hole": 0.19, "range_of_the_like_atoms'_initial-state_shifts_from_this_one_eV": [-0.14, 0.12], "correction_for_the_hole's_images_already_included_eV": 2.28}}, {"line": "C 1s", "atom": "C3", "which_is": "C in Hf(NMe2)4, bonded to 3 H and N", "atoms_like_it_with_itself": 8, "bond_lengths_ang": {"H": [1.09, 1.1, 1.1], "N": [1.44]}, "height_over_the_clean_face's_outermost_heavy_atom_ang": 5.0, "binding_energy_eV": {"r²SCAN": 291.04, "HSE06": 291.03, "PBEsol": 291.03}, "shifts": [{"from": "free Hf(NMe2)4's C bonded to 3 H and N (the mean of 8 such atoms, at 290.92 eV in r²SCAN, which lie from 290.85 to 290.98)", "eV": {"r²SCAN": 0.12, "HSE06": 0.1, "PBEsol": 0.13}, "initial-state_part_in_r²SCAN_eV": 1.04, "final-state_part_in_r²SCAN_eV": -0.92}], "in_r²SCAN": {"bader_charge_without_and_with_the_hole_e": [0.39, -0.74], "species'_gain_of_bader_electrons_with_the_hole": 0.21, "range_of_the_like_atoms'_initial-state_shifts_from_this_one_eV": [-0.58, 0.32], "correction_for_the_hole's_images_already_included_eV": 2.59}}, {"line": "N 1s", "atom": "N4", "which_is": "N in Hf(NMe2)4, bonded to 2 C and Hf", "atoms_like_it_with_itself": 1, "bond_lengths_ang": {"C": [1.44, 1.45], "Hf": [2.04]}, "height_over_the_clean_face's_outermost_heavy_atom_ang": 3.8, "binding_energy_eV": {"r²SCAN": 403.08, "HSE06": 403.08, "PBEsol": 403.26}, "shifts": [{"from": "the substrate's own line", "eV": {"r²SCAN": 1.97, "HSE06": 1.96, "PBEsol": 1.91}, "initial-state_part_in_r²SCAN_eV": 1.46, "final-state_part_in_r²SCAN_eV": 0.51}, {"from": "free Hf(NMe2)4's N bonded to 2 C and Hf", "eV": {"r²SCAN": 0.12, "HSE06": 0.08, "PBEsol": 0.13}, "initial-state_part_in_r²SCAN_eV": 1.11, "final-state_part_in_r²SCAN_eV": -0.99}], "in_r²SCAN": {"bader_charge_without_and_with_the_hole_e": [-1.28, -1.2], "species'_gain_of_bader_electrons_with_the_hole": 0.26, "correction_for_the_hole's_images_already_included_eV": 2.45}}, {"line": "Al 2p3/2", "atom": "Al5", "which_is": "surface Al bonded to 3 N, and to N of the species", "atoms_like_it_with_itself": 2, "bond_lengths_ang": {"N": [1.8, 1.9, 1.9], "species N": [1.97]}, "height_over_the_clean_face's_outermost_heavy_atom_ang": 0.1, "binding_energy_eV": {"r²SCAN": 77.4, "HSE06": 77.28, "PBEsol": 77.35}, "shifts": [{"from": "the substrate's own line", "eV": {"r²SCAN": -0.14, "HSE06": -0.12, "PBEsol": -0.13}, "initial-state_part_in_r²SCAN_eV": -0.2, "final-state_part_in_r²SCAN_eV": 0.06}], "in_r²SCAN": {"bader_charge_without_and_with_the_hole_e": [2.4, 2.67], "range_of_the_like_atoms'_initial-state_shifts_from_this_one_eV": [0.0, 0.11], "correction_for_the_hole's_images_already_included_eV": 2.11}}, {"line": "Al 2p3/2", "atom": "Al6", "which_is": "surface Al bonded to 3 N, and to N of the species", "atoms_like_it_with_itself": 1, "bond_lengths_ang": {"N": [1.87, 1.88, 1.9], "species N": [1.93]}, "height_over_the_clean_face's_outermost_heavy_atom_ang": 0.0, "binding_energy_eV": {"r²SCAN": 78.1, "HSE06": 78.01, "PBEsol": 78.01}, "shifts": [{"from": "the substrate's own line", "eV": {"r²SCAN": 0.57, "HSE06": 0.6, "PBEsol": 0.52}, "initial-state_part_in_r²SCAN_eV": 0.53, "final-state_part_in_r²SCAN_eV": 0.04}], "in_r²SCAN": {"bader_charge_without_and_with_the_hole_e": [2.4, 2.66], "correction_for_the_hole's_images_already_included_eV": 2.13}}, {"line": "N 1s", "atom": "N7", "which_is": "surface N bonded to 3 Al, and to Hf of the species", "atoms_like_it_with_itself": 1, "bond_lengths_ang": {"Al": [1.86, 1.88, 1.89], "species Hf": [2.24]}, "height_over_the_clean_face's_outermost_heavy_atom_ang": 0.0, "binding_energy_eV": {"r²SCAN": 400.87, "HSE06": 400.92, "PBEsol": 401.14}, "shifts": [{"from": "the substrate's own line", "eV": {"r²SCAN": -0.24, "HSE06": -0.2, "PBEsol": -0.21}, "initial-state_part_in_r²SCAN_eV": -0.16, "final-state_part_in_r²SCAN_eV": -0.08}], "in_r²SCAN": {"bader_charge_without_and_with_the_hole_e": [-2.23, -1.68], "correction_for_the_hole's_images_already_included_eV": 2.14}}, {"line": "N 1s", "atom": "N8", "which_is": "surface N bonded to 3 Al, and to Hf of the species", "atoms_like_it_with_itself": 1, "bond_lengths_ang": {"Al": [1.83, 1.92, 1.97], "species Hf": [2.32]}, "height_over_the_clean_face's_outermost_heavy_atom_ang": 0.1, "binding_energy_eV": {"r²SCAN": 401.44, "HSE06": 401.49, "PBEsol": 401.68}, "shifts": [{"from": "the substrate's own line", "eV": {"r²SCAN": 0.33, "HSE06": 0.37, "PBEsol": 0.33}, "initial-state_part_in_r²SCAN_eV": 0.55, "final-state_part_in_r²SCAN_eV": -0.22}], "in_r²SCAN": {"bader_charge_without_and_with_the_hole_e": [-2.25, -1.7], "correction_for_the_hole's_images_already_included_eV": 2.13}}], "agreement_of_the_functionals": {"shifts_whose_sign_they_agree_on": 8, "shifts_whose_sign_they_disagree_on": 0, "other_shifts_within_0.1_eV_of_zero_in_one_or_more": 2, "their_mean_span": "0.05 eV, or 7% of the shifts' mean size"}, "clean_face's_top_atoms'_binding_energies_in_r²SCAN_eV": ["N bonded to 3 Al, 0.0 Å deep: 400.17", "Al bonded to 3 N, 0.2 Å deep: 78.31", "Al bonded to 4 N, 0.8 Å deep: 77.14", "N bonded to 4 Al, 0.8 Å deep: 401.69"], "structure": {"about": "In Å, with z along the outward normal. The atoms with lines are numbered, and the rest of the species and the slab's nearest atoms follow.", "cell_ang": [[13.624, 0.0, 0.0], [-4.855, 12.462, 0.0], [0.0, 0.0, 25.0]], "atoms": ["Hf1 0.00 0.00 0.00", "N2 2.22 1.16 0.13", "C3 0.38 -0.61 3.23", "N4 0.07 0.14 2.04", "Al5 -2.98 -0.48 -1.67", "Al6 2.67 0.69 -1.69", "N7 1.32 -0.61 -1.70", "N8 -0.56 1.58 -1.61", "C -2.85 1.45 0.49", "N -2.41 0.09 0.13", "C -3.12 -0.77 1.11", "H -2.31 2.24 -0.02", "H -3.93 1.58 0.28", "H -2.76 1.60 1.57", "H -4.15 -0.41 1.23", "H -2.62 -0.75 2.08", "H -3.21 -1.79 0.75", "C 1.15 -2.82 0.47", "N -0.20 -2.31 0.14", "C -1.09 -3.04 1.08", "H 1.21 -3.91 0.28", "H 1.95 -2.35 -0.10", "H 1.37 -2.71 1.53", "H -2.08 -3.17 0.66", "H -1.15 -2.55 2.05", "H -0.71 -4.05 1.23", "C 2.31 2.56 0.53", "C 3.06 0.38 1.06", "H 1.52 3.19 0.05", "H 3.26 3.02 0.26", "H 2.14 2.69 1.60", "H 3.06 -0.68 0.77", "H 4.10 0.74 1.04", "H 2.69 0.44 2.08", "C -0.21 1.52 2.38", "H -0.40 2.14 1.48", "H -1.10 1.62 3.02", "H 0.63 2.00 2.91", "H 0.64 -1.64 2.99", "H 1.22 -0.17 3.79", "H -0.48 -0.64 3.91", "N -4.29 -1.72 -1.73", "Al 0.67 2.88 -1.94", "Al -0.06 0.10 -2.74", "N 2.21 2.24 -2.63", "Al 2.06 -2.13 -2.54", "N -1.42 -1.15 -2.54", "N -3.52 1.10 -2.56", "N 4.25 0.01 -2.50", "Al -2.14 2.38 -2.48", "Al -0.82 -2.76 -1.70", "N 3.56 -2.82 -1.74", "N -2.74 3.93 -1.72", "Al 1.23 -5.05 -1.94", "Al -5.13 1.72 -1.93", "N -2.16 -3.97 -1.75", "N 5.08 2.83 -1.71", "Al 3.61 3.55 -2.52", "N 2.98 5.08 -1.74", "Al -5.76 -0.99 -2.49", "Al -3.63 -3.23 -2.49", "N 0.70 -3.42 -2.59", "Al -1.89 -1.60 -4.36", "Al 1.80 1.84 -4.43", "Al -3.97 0.66 -4.38"]}, "run_times": ["the ground state of a slab in VASP, in PBEsol and then r²SCAN and then HSE06, with its answer to a field (213 atoms): 4,541 s on 16 vCPUs (AMD EPYC).", "a core hole of a slab in VASP, in PBEsol and then r²SCAN and then HSE06, 8 runs (213 atoms): 1,622 to 4,567 s each on 16 vCPUs (AMD EPYC, Intel Xeon)."]}